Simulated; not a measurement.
{"formula": "Ti4IrAg", "space_group": "P4/mmm", "property": "plasma frequency and Fermi velocity", "method": {"name": "r²SCAN", "program": "The DFT code and BoltzTraP2 26.3.1", "known_error": "In our tests on 28 metals, its plasma frequencies missed the measured ones by 13% in the median and were mostly too high, most of all in the magnets Fe and FeSn, at 1.7 and 2.6 times the measured."}, "notes": ["BoltzTraP2 interpolated the bands from 207 irreducible k-points. The sums over the Fermi surface are at 300 K, without spin–orbit coupling. The plasma frequency is Drude's, unscreened. All electrons are taken to have one mean free path λ, which isn't calculated. Correlations that make electrons heavier are left out."], "values": {"plasma_frequency_eV": 3.31, "rms_fermi_velocity_1e5_m_per_s": 3.62, "resistivity_times_mean_free_path_1e-16_ohm_m2": 17.1, "lowest_plasma_frequency_eV": 2.55, "highest_plasma_frequency_eV": 3.63, "resistivity_times_mean_free_path_along_best_axis_1e-16_ohm_m2": 14.4, "resistivity_times_mean_free_path_along_worst_axis_1e-16_ohm_m2": 27.6}, "structure": {"cell": {"a": 3.016, "c": 10.746}, "sites": [["Ti", "2g", 0, 0, 0.3178], ["Ti", "2h", 0.5, 0.5, 0.1507], ["Ir", "1a", 0, 0, 0], ["Ag", "1d", 0.5, 0.5, 0.5]], "relaxed_in": "r²SCAN", "starting_structure": "a calculated one from the Open Quantum Materials Database"}, "ground_state": {"method": "r²SCAN", "program": "dft", "energy_above_hull_meV_per_atom": 30, "magnetic_order": "none"}, "notes_on_the_results": {"notes": ["The plasma frequency is 3.63 eV in the ab plane and 2.55 along c, with a root mean square of 3.31. On their own k-mesh, these sums have 0.52 states per eV and atom at the Fermi level.", "The resistivity times λ is 14.4 × 10⁻¹⁶ Ω m² in the ab plane and 27.6 along c, with a harmonic mean of 17.1."]}, "run_times": {"this_property": ["r²SCAN single point with band energies, 3 runs (6 atoms, 486 k-points): from 7 s (bands at 84 k-points) to 21 s (bands at 207 k-points) on 4 vCPUs (AMD EPYC), summing to 47 s.", "BoltzTraP2, band interpolation and Boltzmann transport, 2 runs (6 atoms, 4 bands): 3 s (84 irreducible k-points) and 3 s (207 irreducible k-points) on 4 vCPUs (AMD EPYC).", "Together these used 3.5 vCPU-minutes."]}}